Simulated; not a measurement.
{"formula": "TaTe2", "space_group": "C2/m", "property": "core-level shift in X-ray photoemission", "of": {"line": "Ta 4f", "reference": "tantalum, in space group 229"}, "method": {"name": "r²SCAN without spin–orbit coupling, with a core electron lifted to the Fermi level on one atom in a supercell of 45 atoms, and the valence electrons relaxed (ΔSCF). Our own script subtracts the reference crystal's result", "program": "VASP 6.6.1", "known_error": "In our tests on 43 lines of metals it missed the measured shifts by 0.3 eV on average, and Pd's and Pt's in intermetallics were about 0.6 too high."}, "notes": ["The sites of Ta are numbered as the structure lists them, and a value without a site is the mean over its atoms.", "A positive shift is a higher binding energy than the reference's. The initial-state part is from the level's depth in the ground state, and the screening part is positive where the hole is screened less well than in the reference. Satellites, vibrations and surfaces are left out.", "The level's depth is from the crystal's own cell, and the screening part from two runs of the supercell with the same settings, with the hole and without. There the hole's atom is a species of its own, and the others may have softer PAW files.", "The reference was calculated at its measured structure."], "structure": {"cell": {"a": 14.864, "b": 3.664, "c": 9.485, "beta": 111.48}, "sites": [["Ta", "2a", 0, 0, 0], ["Ta", "4i", 0.3612, 0, 0.71], ["Te", "4i", 0.0056, 0, 0.3061], ["Te", "4i", 0.2951, 0, 0.3807], ["Te", "4i", 0.3523, 0, 0.9854]], "relaxed_in": "r²SCAN+rVV10", "starting_structure": "a measured one from the Crystallography Open Database"}, "values": {"binding_energy_from_the_fermi_level_eV": 22.95, "binding_energy_shift_eV": 1.35, "initial_state_part_eV": 1.47, "screening_part_eV": -0.12, "binding_energy_from_the_fermi_level_by_site_eV": {"Ta1": 22.93, "Ta2": 22.95}, "binding_energy_shift_by_site_eV": {"Ta1": 1.33, "Ta2": 1.35}, "initial_state_part_by_site_eV": {"Ta1": 1.46, "Ta2": 1.47}, "screening_part_by_site_eV": {"Ta1": -0.13, "Ta2": -0.11}, "counted_from": "the Fermi level", "reference_counted_from": "the Fermi level"}, "ground_state": {"method": "r²SCAN+rVV10", "program": "our DFT code", "energy_above_hull_meV_per_atom": 0, "magnetic_order": "none"}, "run_times": {"this_property": ["VASP, r²SCAN ground state with its core levels, 2 runs: 19 s (1 atom, 23×23×23 k-mesh) and 89 s (9 atoms, 441 k-points) on 16 vCPUs (AMD EPYC).", "VASP, r²SCAN ΔSCF core-level binding energy from a ground state and a core-hole run, 3 runs: from 5.0 min (27 atoms, 4×4×4 k-mesh) to 28 min (45 atoms, 24 k-points) on 16 vCPUs, summing to 44 min.", "Together these used 12 vCPU-hours.", "Its runs, timed or not, include those on its reference."]}}